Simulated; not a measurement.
{"formula": "NaLiAg2I4", "space_group": "I-4", "property": "effective masses", "method": {"name": "r²SCAN+rVV10 without spin–orbit coupling or phonons, as the bare bands' conductivity masses, averaged over each edge's carriers at 300 K", "program": "The DFT code and BoltzTraP2 26.3.1", "known_error": "In our tests against HSE06 with spin–orbit coupling, r²SCAN's mean masses were 8% off for the electrons of 12 semiconductors and 13% off for the holes of nine, which were mostly too light."}, "notes": ["A carrier's mass is the harmonic mean over directions.", "The distance to the next band is the least at one k-point, among the states within 0.1 eV of the edge.", "Spin–orbit coupling on its heavy atoms can change the masses markedly.", "Spin–orbit coupling splits a degenerate valence top, and can make the holes' density-of-states mass lighter.", "The remaining notes are on the crystal's structure and ground state.", "r²SCAN+rVV10 puts Cu's and Ag's filled d levels too high, so such a compound's gap is typically 1 to 2 eV too narrow, and can close.", "With spin–orbit coupling a gap in r²SCAN+rVV10 is usually too narrow, so it needn't be nearer the real one than the gap without."], "values": {"electron_mass_mₑ": 0.31, "electron_density_of_states_mass_mₑ": 0.3, "effective_density_of_conduction_states_at_300_K_per_cm3": 4.2e+18, "conduction_bottom_at": "Γ", "distance_to_the_next_conduction_band_eV": 1.35, "hole_mass_mₑ": 1.7, "hole_masses_by_direction_mₑ": {"in the ab plane": 1.8, "along c": 1.4}, "hole_density_of_states_mass_mₑ": 4.1, "effective_density_of_valence_states_at_300_K_per_cm3": 2.1e+20, "valence_top_at": "Γ", "distance_to_the_next_valence_band_eV": 0.0}, "structure": {"cell": {"a": 6.576, "c": 13.238}, "sites": [["Na", "2a", 0, 0, 0], ["Li", "2c", 0, 0.5, 0.25], ["Ag", "2b", 0, 0, 0.5], ["Ag", "2d", 0, 0.5, 0.75], ["I", "8g", 0.2325, 0.2442, 0.3669]], "relaxed_in": "r²SCAN+rVV10", "starting_structure": "a calculated one from the Alexandria database"}, "ground_state": {"method": "r²SCAN+rVV10", "program": "dft", "energy_above_hull_meV_per_atom": 50, "magnetic_order": "none"}, "notes_on_the_results": {"notes": ["Three bands meet at the valence top, to within 5 meV."]}, "run_times": {"this_property": ["r²SCAN+rVV10 single point with band energies, 2 runs (8 atoms, 32 k-points): 10 s (bands at 1 k-point) and 20 s (bands at 34 k-points) on 4 vCPUs (Intel Xeon).", "r²SCAN+rVV10 single point with band energies, 5 runs (8 atoms, 32 k-points): from 19 s (bands at 69 k-points) to 41 s (bands at 320 k-points) on 16 vCPUs (Intel Xeon), summing to 2.6 min.", "BoltzTraP2, band interpolation and Boltzmann transport (8 atoms, 4 bands, 552 irreducible k-points): 14 s on 4 vCPUs (AMD EPYC).", "Together these used 44 vCPU-minutes."]}}